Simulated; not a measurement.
{"formula": "Ba3Mg2Cu2P4", "space_group": "P-3m1", "property": "electric field gradients and quadrupole couplings", "method": {"name": "r²SCAN", "program": "dft", "known_error": "In our tests on 74 crystals, 83 quadrupole couplings of various elements lay typically 10% from the measured ones, and within 25% four times in five, though small ones can be far off."}, "notes": ["The gradients are for atoms at rest. Vzz is the tensor's principal value of largest size. A coupling is the size of eQVzz/h, for the isotope's tabulated quadrupole moment Q (Stone, IAEA, INDC(NDS)-0833, 2021). A site's number counts its element's sites in the structure's order."], "caution": "The crystal's structure or ground state is in some doubt; see the notes after the results.", "values": {"sites": {"Ba1": {"Vzz_1e21_V_per_m2": -7.81, "asymmetry": 0.0, "isotope": "137Ba", "quadrupole_coupling_size_MHz": 44.6, "highest_NQR_line_MHz": 22.3}, "Ba2": {"Vzz_1e21_V_per_m2": -7.76, "asymmetry": 0.0, "isotope": "137Ba", "quadrupole_coupling_size_MHz": 44.3, "highest_NQR_line_MHz": 22.1}, "Mg": {"Vzz_1e21_V_per_m2": 0.34, "asymmetry": 0.0, "isotope": "25Mg", "quadrupole_coupling_size_MHz": 1.66, "highest_NQR_line_MHz": 0.497}, "Cu": {"Vzz_1e21_V_per_m2": 11.8, "asymmetry": 0.0, "Vzz_axis": "along c", "isotope": "63Cu", "quadrupole_coupling_size_MHz": 63.0, "highest_NQR_line_MHz": 31.5}, "P1": {"Vzz_1e21_V_per_m2": -3.79, "asymmetry": 0.0}, "P2": {"Vzz_1e21_V_per_m2": 0.57, "asymmetry": 0.0}}}, "structure": {"cell": {"a": 4.276, "c": 16.753}, "sites": [["Ba", "1a", 0, 0, 0], ["Ba", "2c", 0, 0, 0.2706], ["Mg", "2d", "1/3", "2/3", 0.4442], ["Cu", "2d", "1/3", "2/3", 0.8645], ["P", "2d", "1/3", "2/3", 0.1353], ["P", "2d", "1/3", "2/3", 0.6018]], "relaxed_in": "r²SCAN", "starting_structure": "a calculated one, made by putting other elements into a structure from the Materials Project or the Crystallography Open Database and relaxing it with the learned potential PET-OMat"}, "ground_state": {"method": "r²SCAN", "program": "dft", "energy_above_hull_meV_per_atom": 8, "magnetic_order": "none"}, "notes_on_the_results": {"notes": ["By Löwdin's projections, Cu's d orbitals hold 9.76 electrons, and dxy + dx²−y² − (dxz + dyz)/2 − dz² is −0.01, with z along the axis of Vzz. These counts move charge from anions to cations, so they compare only between sites with like neighbours, and to about 0.03 electron. A positive imbalance makes Vzz more positive, but uneven p orbitals, which aren't counted, often outweigh it.", "The remaining notes are on the crystal's structure and ground state.", "In r²SCAN, a gap as narrow as this crystal's is often half the real one, or less."]}, "run_times": {"this_property": ["r²SCAN single point with electric field gradients (11 atoms, 225 k-points): 18 s on 4 vCPUs (AMD EPYC).", "r²SCAN single point (11 atoms, 225 k-points): 22 s on 4 vCPUs (AMD EPYC).", "Together these used 2.7 vCPU-minutes."]}}